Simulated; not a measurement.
{"formula": "K3Ce2PaS6", "space_group": "C2/m", "property": "magnetic ground state among collinear orders", "method": {"name": "r²SCAN+rVV10", "program": "dft", "known_error": "On compounds of Ce, Yb and the actinides in our tests, it told rightly whether a magnet has a net moment or is an antiferromagnet in 29 of 41, and gave moments to 30 of 43 that have no magnetic order. Its competing phases and elements may have used any of our builds. Put on one zero, their energies agreed within 0.13 meV per atom in nine of ten, but about one magnetic run in fifty ended in another state."}, "notes": ["The moments are spins alone, and a site's is that within a sphere whose radius is about 0.4 of its atom's shortest bond.", "The values with spin–orbit coupling rest on a further run, with no atom moved and the spins started along c. All the others leave it out. A small change in Ce's spin doesn't show that the coupling matters little.", "The polarisation is averaged over about 0.1 eV.", "Few compounds of Pa have been made, so a missing competing phase is likelier than usual.", "r²SCAN leaves the 4f electron of trivalent Ce at the Fermi level, which can make an insulator a metal. A partly filled 4f shell has several states in r²SCAN, and a calculation can end in one that is up to 0.1 eV per atom above the lowest.", "A partly filled 5f shell has several states in r²SCAN, and a calculation can end in one that is up to 0.1 eV per atom above the lowest, with another gap and another ranking of the magnetic orders.", "The moments on protactinium are the spins alone, without the orbital moment, which opposes the spin and is usually as large or larger. The real moments on protactinium, and their order, may be quite different, or they may vanish.", "r²SCAN+rVV10 can give a metal moments that are too large, or that the real one lacks, and can choose the wrong order.", "The moment on Ce is the spin alone, without the orbital moment, which opposes the spin and is usually larger."], "caution": "Some of these results are doubtful; see the notes after them.", "structure": {"cell": {"a": 7.225, "b": 12.507, "c": 7.669, "beta": 108.35}, "sites": [["K", "2a", 0, 0, 0], ["K", "4g", 0, 0.3314, 0], ["Ce", "4h", 0, 0.1675, 0.5], ["Pa", "2d", 0, 0.5, 0.5], ["S", "4i", 0.2465, 0, 0.7104], ["S", "8j", 0.2323, 0.3391, 0.7117]], "relaxed_in": "r²SCAN+rVV10", "starting_structure": "a calculated one from the Alexandria database"}, "values": {"magnetic_order": "ferromagnetic", "kind_of_order_is_decided_in_this_method": true, "net_moment_μB_per_formula_unit": 3.98, "magnetisation_T": 0.14, "site_moments_μB": {"Ce": 1.11, "Pa": 1.14}, "spin_polarisation_at_fermi_level_percent": 90, "with_spin_orbit": {"sizes_of_spin_moments_μB": {"Ce": 1.1, "Pa": 0.99}, "net_spin_moment_μB_per_formula_unit": 3.87}, "without_it_on_the_same_k_points": {"sizes_of_spin_moments_μB": {"Ce": 1.11, "Pa": 1.13}, "net_spin_moment_μB_per_formula_unit": 4.0}, "list_of_orders": [{"order": "parallel spins with another filling of the orbitals", "energy_meV_per_magnetic_atom": -35}, {"order": "spins opposed in 2/3 of the Pa–Pa pairs at 7.22 Å, half of the Ce–Ce pairs at 4.16 Å and half at 7.66 Å", "energy_meV_per_magnetic_atom": -22}, {"order": "spins opposed in 2/3 of the Pa–Pa pairs at 7.22 Å, all of the Ce–Ce pairs at 4.16 Å and none at 7.66 Å", "energy_meV_per_magnetic_atom": -15.9}, {"order": "parallel spins", "energy_meV_per_magnetic_atom": 0}]}, "ground_state": {"method": "r²SCAN+rVV10", "program": "dft", "energy_above_hull_meV_per_atom": 34}, "notes_on_the_results": {"notes": ["By their coarse meshes of k-points, the list's energies can be several meV off.", "This is the lowest state found from 12 collinear starts. The list's distances and energies, per Ce or Pa atom, are from rougher runs with fewer k-points, on the structure relaxed from parallel spins. With the two compared states relaxed and with the full k-points, the best other state lies 10.0 meV per Ce or Pa atom higher. The list leaves out further states, from −15.3 up.", "The minority spin has a gap of 3.16 eV, with the Fermi level within 0.05 eV of its upper edge. r²SCAN puts the filled 5f levels of protactinium too high and the empty ones too low, which can close a gap, and then makes its magnetic order and spin polarisation unreliable.", "Spin–orbit coupling takes the ground state's density of states at the Fermi level from 0.54 to 0.76 per eV per atom. So large a change may come from a sharp peak, and is then unreliable."]}}